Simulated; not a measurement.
{"formula": "Fe2B", "space_group": "I4/mcm", "property": "core-level shift in X-ray photoemission", "of": {"line": "Fe 2p", "reference": "LaFePO, in space group 129"}, "method": {"name": "r²SCAN without spin–orbit coupling, with a core electron lifted to the Fermi level on one atom in a supercell of 48 atoms, and the valence electrons relaxed (ΔSCF). Our own script subtracts the reference crystal's result", "program": "VASP 6.6.1", "known_error": "Our only tests on magnets were ten lines of Fe, Co, Ni, NiO, Co₃Sn₂S₂, CuBi₂O₄ and VN (to which r²SCAN gives moments), of which divalent Cu's lay 1.5 eV below the measured one, and the others from 0.7 below to 0.4 above, while in ionic oxides without moments most lines were about 1 eV too high."}, "notes": ["A positive shift is a higher binding energy than the reference's. The initial-state part is from the level's depth in the ground state, and the screening part is positive where the hole is screened less well than in the reference. Satellites, vibrations and surfaces are left out.", "The level's depth is from the crystal's own cell, and the screening part from two runs of the supercell with the same settings, with the hole and without. There the hole's atom is a species of its own, and the others may have softer PAW files.", "The reference was calculated at its structure as relaxed in r²SCAN.", "The remaining notes are on the crystal's structure and ground state.", "r²SCAN can give a metal moments that are too large, or that the real one lacks, and can choose the wrong order."], "caution": "Some of these results are doubtful; see the notes after them.", "structure": {"cell": {"a": 5.09, "c": 4.238}, "sites": [["Fe", "8h", 0.1675, 0.6675, 0], ["B", "4a", 0, 0, 0.25]], "relaxed_in": "r²SCAN", "starting_structure": "a measured one from the Crystallography Open Database"}, "values": {"binding_energy_from_the_fermi_level_eV": 707.47, "binding_energy_shift_eV": 0.67, "initial_state_part_eV": 0.57, "screening_part_eV": 0.1, "counted_from": "the Fermi level", "reference_counted_from": "the Fermi level"}, "ground_state": {"method": "r²SCAN", "program": "our DFT code", "energy_above_hull_meV_per_atom": 0, "magnetic_order": "ferromagnetic"}, "notes_on_the_results": {"notes": ["The spins were started in the crystal's ferromagnetic order. The reference, LaFePO, is calculated with no moments allowed, so any shift includes what the moments themselves do. The calculated moment on Fe, if it is real, would split the line into a multiplet. That is left out, since the level is averaged over both spins, so a spectrum's tallest peak may lie elsewhere. The hole changes its atom's valence moment from 2.5 to 1.5 μB. A real line then has satellites, and this is the energy of its best screened part.", "The remaining notes are on the crystal's structure and ground state.", "Learned potentials relaxed some other structures of this formula and put them higher, and DFT didn't calculate them, so one may still be lower."]}, "run_times": {"this_property": ["VASP, r²SCAN ground state with its core levels, 2 runs: 65 s (6 atoms, 12×12×12 k-mesh, spin-polarised) and 13 min (8 atoms, 648 k-points) on 16 vCPUs (AMD EPYC).", "VASP, r²SCAN ΔSCF core-level binding energy from a ground state and a core-hole run, 2 runs: 34 min (48 atoms, 45 k-points, spin-polarised) and 51 min (64 atoms, 3×3×3 k-mesh) on 16 vCPUs (Intel Xeon).", "Together these used 26 vCPU-hours.", "Its runs, timed or not, include those on its reference."]}}